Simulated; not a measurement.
{"formula": "Sc4RuCu2In", "space_group": "R-3m", "property": "electric field gradients and quadrupole couplings", "method": {"name": "r²SCAN", "program": "dft", "known_error": "In our tests on 74 crystals, 83 quadrupole couplings of various elements lay typically 10% from the measured ones, and within 25% four times in five, though small ones can be far off."}, "notes": ["The gradients are for atoms at rest. Vzz is the tensor's principal value of largest size. A coupling is the size of eQVzz/h, for the isotope's tabulated quadrupole moment Q (Stone, IAEA, INDC(NDS)-0833, 2021). A site's number counts its element's sites in the structure's order.", "Spin–orbit coupling is left out, which can move the gradients at and beside In. In our tests it moved some heavy elements' by next to nothing, and Bi's in Bi₂Se₃ by over half."], "caution": "Some of these results are doubtful; see the notes after them.", "structure": {"cell": {"a": 4.68, "c": 22.999}, "sites": [["Sc", "6c", 0, 0, 0.1151], ["Sc", "6c", 0, 0, 0.3679], ["Ru", "3a", 0, 0, 0], ["Cu", "6c", 0, 0, 0.2465], ["In", "3b", 0, 0, 0.5]], "relaxed_in": "r²SCAN", "starting_structure": "a calculated one from the Alexandria database"}, "values": {"sites": {"Sc1": {"Vzz_1e21_V_per_m2": -0.89, "asymmetry": 0.0, "isotope": "45Sc", "quadrupole_coupling_size_MHz": 4.71, "highest_NQR_line_MHz": 1.01}, "Sc2": {"Vzz_1e21_V_per_m2": 0.65, "asymmetry": 0.0, "isotope": "45Sc", "quadrupole_coupling_size_MHz": 3.48, "highest_NQR_line_MHz": 0.746}, "Ru": {"Vzz_1e21_V_per_m2": 4.48, "asymmetry": 0.0, "isotope": "101Ru", "quadrupole_coupling_size_MHz": 49.8, "highest_NQR_line_MHz": 14.9}, "Cu": {"Vzz_1e21_V_per_m2": -0.66, "asymmetry": 0.0, "Vzz_axis": "along c (towards a neighbouring Sc)", "isotope": "63Cu", "quadrupole_coupling_size_MHz": 3.49, "highest_NQR_line_MHz": 1.75}, "In": {"Vzz_1e21_V_per_m2": -3.65, "asymmetry": 0.0, "isotope": "115In", "quadrupole_coupling_size_MHz": 68.2, "highest_NQR_line_MHz": 11.4}}}, "ground_state": {"method": "r²SCAN", "program": "dft", "energy_above_hull_meV_per_atom": 30, "magnetic_order": "none"}, "notes_on_the_results": {"notes": ["By Löwdin's projections, Cu's d orbitals hold 9.70 electrons, and dxy + dx²−y² − (dxz + dyz)/2 − dz² is −0.01, with z along the axis of Vzz. These counts move charge from anions to cations, so they compare only between sites with like neighbours, and to about 0.03 electron. A positive imbalance makes Vzz more positive, but uneven p orbitals, which aren't counted, often outweigh it.", "At Sc1, Sc2, Ru and In, a coarser mesh of k-points may change the gradient by up to a quarter, or by 0.04 × 10²¹ V/m² where it is small."]}, "run_times": {"this_property": ["r²SCAN single point with electric field gradients (8 atoms, 2,916 k-points): 15 s on 16 vCPUs (AMD EPYC).", "r²SCAN single point with electric field gradients (8 atoms, 1,372 k-points): 28 s on 4 vCPUs (AMD EPYC).", "r²SCAN single point (8 atoms, 784 k-points): 22 s on 4 vCPUs (AMD EPYC).", "Together these used 7.3 vCPU-minutes."]}}